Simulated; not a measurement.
{"formula": "KTbIn2Cl6", "space_group": "R3", "property": "relaxed structure and formation energy", "method": {"name": "r²SCAN+rVV10", "program": "our DFT code"}, "notes": ["A learned potential took the relaxation's first steps, and DFT finished it. No distortion of lower symmetry was looked for, except any that an order of spins or orbitals brings, so the crystal may be unstable against one.", "The hull is built from a list of measured and predicted phases of these elements, in the same method. Most of those were relaxed by a learned potential and then loosely by DFT, which in a few left the potential's cell as it was.", "A label such as In1 counts that element's sites, in the structure's order.", "The formation energy is relative to bcc K, hcp Tb (taken without spin, though weak 5d moments would lower that metal by about 20 meV per atom in r²SCAN with 4f frozen), fcc In and Cl₂ molecules.", "Our list of phases has no other structure of this formula, so none was compared.", "Tb is calculated as trivalent, with its 4f electrons held in the core, so their moment and levels are left out. Its PAW file is pslibrary's, regenerated with an added f projector that was set by agreement with VASP.", "Holding 4f in the core leaves false steps in formation energy from one lanthanide to the next. The energy above the hull mostly cancels these steps. A frozen 4f shell overstates the lanthanides' contraction. In our r²SCAN tests against measured cells, insulators' volumes were typically 2% too large with Pr or Nd and 1 to 2% too small with Dy to Tm, against 0.5% too large with Y, La or Lu.", "The gap in r²SCAN+rVV10 is usually too narrow, but the 4f levels that are left out, above all Pr's and Tb's, can really lie inside a wide gap, and make the real one narrower still."], "caution": "Some of these results are doubtful; see the notes after them.", "values": {"formation_energy_eV_per_atom": -1.929, "energy_above_hull_meV_per_atom": 57, "band_gap_eV": 3.72, "gap_is_direct": false, "least_direct_gap_eV": 3.74, "density_g_per_cm3": 3.46, "volume_Å3_per_atom": 30.75, "magnetic_order_without_4f_moments": "none", "dimensions_of_bonding": 3, "is_polar": true, "nearest_neighbours_Å": {"Tb–Cl": 2.62, "K–Cl": 3.0, "In–Cl": 3.05}, "neighbours": {"K": "6 Cl (3 at 3.00 and 3 at 3.09 Å) [KCl₆ octahedron, angles 76 to 112°]", "Tb": "6 Cl (3 at 2.62 and 3 at 2.67 Å) [TbCl₆ octahedron, angles 83 to 97°]", "In1": "6 Cl (3 at 3.05 and 3 at 3.25 Å)", "In2": "6 Cl (3 at 3.14 and 3 at 3.35 Å)", "Cl1": "1 Tb at 2.62 Å, 1 K at 3.09 Å and 2 In at 3.25 and 3.35 Å", "Cl2": "1 Tb at 2.67 Å, 1 K at 3.00 Å and 2 In at 3.05 and 3.14 Å"}, "shortest_distances_of_other_pairs_Å": {"Tb–In": 4.0}, "lowest_mixture_of_other_formulas": [{"formula": "TbIn2Cl5", "space_group": "Pnma", "share_of_atoms": 0.4, "formation_energy_eV_per_atom": -1.882, "structure_is_by_analogy": true}, {"formula": "K2TbCl5", "space_group": "Pnma", "share_of_atoms": 0.4, "formation_energy_eV_per_atom": -2.578, "structure_is_from": "the Materials Project"}, {"formula": "In7Cl9", "space_group": "Pa-3", "share_of_atoms": 0.178, "formation_energy_eV_per_atom": -1.137, "structure_is_from": "the Materials Project"}, {"formula": "In", "share_of_atoms": 0.022}], "energy_above_that_mixture_meV_per_atom": 57}, "structure": {"cell": {"a": 7.857, "c": 17.252}, "sites": [["K", "3a", 0, 0, 0], ["Tb", "3a", 0, 0, 0.4839], ["In", "3a", 0, 0, 0.2522], ["In", "3a", 0, 0, 0.7622], ["Cl", "9b", 0.0159, 0.417, 0.2264], ["Cl", "9b", 0.0825, 0.6828, 0.0504]], "relaxed_in": "r²SCAN+rVV10", "before_relaxation": {"source": "a calculated one from the Alexandria database", "space_group": "R3", "cell": {"a": 7.796, "c": 19.733}, "sites": [["K", "3a", 0, 0, 0], ["Tb", "3a", 0, 0, 0.4924], ["In", "3a", 0, 0, 0.2858], ["In", "3a", 0, 0, 0.7889], ["Cl", "9b", 0.017, 0.4119, 0.2291], ["Cl", "9b", 0.0809, 0.6938, 0.0722]]}}, "notes_on_the_results": {"notes": ["The crystal's relaxation moved far from the starting structure.", "Through its 6 Cl, Tb shares a face with 1 In, edges with 3 In, and corners with 3 In. Through its 6 Cl, In1 shares a face with 1 Tb, and corners with 3 Tb and 6 In (In–Cl–In 106 to 124°). Through its 6 Cl, In2 shares edges with 3 Tb, and corners with 6 In (In–Cl–In 106 to 124°). That count leaves out K.", "No moments survive from a start with parallel spins.", "The band gap is indirect, from the zone-boundary point k = (0, 0, 1.5) to the zone-boundary point k = (0, 0.5, 1). The least direct gap lies at the zone-boundary point k = (0, 0, 1.5). Here k is in the reciprocal axes of the conventional cell."], "on_the_method": {"known_error": "On compounds with a large volume per atom in our tests, it missed measured formation enthalpies by 0.06 eV per atom and volumes by 1.7% on average. Its competing phases and elements may have used any of our builds. Put on one zero, their energies agreed within 0.13 meV per atom in nine of ten, but about one magnetic run in fifty ended in another state."}}, "run_times": {"relaxation_and_ground_state": ["The learned potential PET-OMat, first guess at the structure, which DFT may not use (10 atoms): 7 s on 4 vCPUs (Intel Xeon).", "Our DFT code, r²SCAN+rVV10 single point (10 atoms, 3×3×3 k-mesh, spin-polarised): 7 s on 4 vCPUs (AMD EPYC).", "Our DFT code, r²SCAN+rVV10 relaxation (10 atoms, 3×3×3 k-mesh, 9 steps): 16 s on 4 vCPUs (AMD EPYC).", "Our DFT code, r²SCAN+rVV10 relaxation, 2 runs (10 atoms, 2 steps): 7 s (50 k-points) and 8 s (5×5×5 k-mesh) on 16 vCPUs (Intel Xeon).", "Our DFT code, r²SCAN+rVV10 single point with band energies (10 atoms, 50 k-points, bands at 48 k-points): 8 s on 16 vCPUs (Intel Xeon).", "Our DFT code, r²SCAN+rVV10 single point with band energies (10 atoms, 50 k-points, bands at 25 k-points): 9 s on 4 vCPUs (AMD EPYC).", "Together these used 8.7 vCPU-minutes."]}}